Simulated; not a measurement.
{"formula": "BaSr6Ca", "space_group": "C2/m", "property": "Bader charges", "method": {"name": "r²SCAN, with Bader's analysis of the density", "program": "our DFT code", "known_error": "In our tests on over 100 crystals, our DFT code's and VASP's mean charges of an element differed by 0.01 e in the median, and by about 0.3 e at most, in perchlorates, where our DFT code's match a calculation with all the electrons."}, "notes": ["Sites are numbered by element in the order of the structure's list, and are given only where an element's atoms differ by 0.05 e or more.", "A Bader charge is not an oxidation state: in a salt it's usually smaller, and in an alloy it also counts how the atoms share the space.", "Our own script averages the atoms' charges, and gives any maximum of the density on a bond between two like atoms of a non-metal or metalloid to those atoms.", "Electrons between the atoms, as in an electride, count as an atom's unless the density has a maximum there."], "caution": "The crystal's structure or ground state is in some doubt; see the notes after the results.", "values": {"mean_charges_e": {"Ba": 0.36, "Sr": 0.13, "Ca": -1.14}, "charges_of_unlike_sites_e": {"Sr1": -0.06, "Sr2": 0.31, "Sr3": 0.14}, "mean_basin_volumes_Å3": {"Ba": 53.3, "Sr": 53.2, "Ca": 75.2}}, "structure": {"cell": {"a": 18.57, "b": 4.31, "c": 14.814, "beta": 130.95}, "sites": [["Ba", "2a", 0, 0, 0], ["Sr", "4i", 0.2438, 0, 0.8713], ["Sr", "4i", 0.2568, 0, 0.3784], ["Sr", "4i", 0.5037, 0, 0.2615], ["Ca", "2c", 0, 0, 0.5]], "relaxed_in": "r²SCAN", "starting_structure": "a calculated one from the Alexandria database"}, "ground_state": {"method": "r²SCAN", "program": "our DFT code", "energy_above_hull_meV_per_atom": 29, "magnetic_order": "none", "kind_of_order_is_decided_in_this_method": false}, "notes_on_the_results": {"notes": ["The remaining notes are on the crystal's structure and ground state.", "The crystal's relaxation moved far from the starting structure.", "A rougher run with a net moment of 1 μB held in the primitive cell lay 29 meV per atom lower, so a state with moments probably lies lower."]}, "run_times": {"this_property": ["Our DFT code, r²SCAN single point with Bader charges (8 atoms, 225 k-points): 13 s on 16 vCPUs (AMD EPYC)."]}}